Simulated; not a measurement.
{"formula": "Gd2O3", "space_group": "C2/m", "property": "phonon spectrum", "method": {"name": "harmonic phonons by finite displacements in r²SCAN", "program": "The DFT code for the forces and phonopy 4.13 for the interpolation, with our own scripts for the force constants and sums", "known_error": "In our tests of r²SCAN on magnetic insulators, mostly with a U, the highest optical frequency at Γ, without any longitudinal shift, was typically 1% from the measured one and at worst 35% (17 crystals), and the entropy, which lacks the spins' part, up to 22% too low (4)."}, "notes": ["The force constants are from frozen waves at 16 distinct wavevectors, on a superlattice that is at least 14 Å across.", "The LO–TO splitting is from Born charges and ε∞ found by perturbation theory with PBEsol, on the crystal as relaxed in PBEsol, so the longitudinal modes and the highest frequency are less sure than the rest.", "The optical frequencies at Γ are without the shift of the longitudinal modes.", "The sums over the modes are given whether or not the crystal survives to each temperature, and leave out anharmonicity, thermal expansion and the spins' part.", "An instability between the calculated wavevectors could be missed, as could a weak one to a uniform strain.", "The Debye temperature is that of a Debye spectrum with the same mean frequency, and can lie far from the usual one, which rests on the sound waves.", "The dispersion's lines are in the reciprocal axes of the conventional cell, and run from Γ up to the wave that doubles the primitive cell. A point with * is interpolated, which is least sure for the lowest branches, and can make a real mode imaginary. At ζ = 0 the longitudinal modes have their shift for that direction.", "Wavevectors q are in the reciprocal axes of the conventional cell.", "The remaining notes are on the crystal's structure and ground state.", "A real form can lie above another if it is made at high pressure or temperature. DFT can also misrank two forms, as r²SCAN puts rutile above anatase, and hcp Co above bcc.", "The gap in r²SCAN is typically 20 to 30% too narrow, by our tests.", "r²SCAN can choose the wrong magnetic order, or give one to a crystal that really has none."], "caution": "The crystal's structure or ground state is in some doubt; see the notes after the results.", "structure": {"cell": {"a": 14.123, "b": 3.563, "c": 8.756, "beta": 100.09}, "sites": [["Gd", "4i", 0.1349, 0, 0.4883], ["Gd", "4i", 0.1905, 0, 0.1377], ["Gd", "4i", 0.4669, 0, 0.1871], ["O", "2a", 0, 0, 0], ["O", "4i", 0.0281, 0, 0.6565], ["O", "4i", 0.2954, 0, 0.3754], ["O", "4i", 0.3249, 0, 0.0288], ["O", "4i", 0.3719, 0, 0.7165]], "relaxed_in": "r²SCAN", "starting_structure": "a calculated one from the Materials Project"}, "values": {"has_imaginary_modes": false, "highest_frequency_cm-1": 600, "optical_frequencies_at_gamma_cm-1": [68, 70, 70, 84, 97, 98, 102, 108, 115, 119, 130, 153, 169, 173, 205, 217, 239, 240, 251, 256, 267, 275, 285, 289, 342, 355, 372, 374, 386, 394, 403, 404, 416, 420, 436, 440, 473, 512, 543, 574, 576, 588], "highest_longitudinal_frequency_at_gamma_cm-1": 593, "frequencies_at_zone_boundary_cm-1": {"q = (0, 0, 1/2)": [37, 40, 48, 56, 83, 90, 96, 97, 101, 103, 109, 111, 115, 131, 134, 142, 170, 209, 237, 237, 246, 252, 274, 276, 296, 301, 335, 340, 356, 373, 381, 382, 408, 411, 416, 420, 433, 436, 457, 486, 546, 564, 582, 584, 599], "q = (1/2, 1/2, 1/2)": [44, 74, 85, 87, 92, 102, 113, 114, 131, 138, 146, 151, 165, 177, 179, 202, 204, 210, 218, 228, 234, 264, 276, 286, 304, 307, 319, 326, 358, 362, 371, 373, 390, 391, 405, 408, 447, 453, 459, 513, 515, 524, 536, 559, 567], "q = (1/2, 1/2, 0)": [48, 68, 77, 97, 101, 102, 106, 119, 125, 126, 142, 145, 172, 180, 189, 193, 197, 209, 215, 228, 232, 265, 286, 290, 296, 306, 324, 335, 360, 362, 364, 377, 383, 399, 405, 413, 446, 452, 452, 503, 507, 534, 538, 557, 573], "q = (1, 0, 0)": [53, 65, 65, 66, 73, 73, 79, 91, 94, 97, 109, 117, 120, 124, 170, 170, 193, 196, 225, 226, 242, 265, 271, 276, 278, 302, 312, 337, 345, 366, 383, 395, 403, 410, 413, 415, 425, 455, 458, 514, 536, 552, 576, 589, 595], "q = (1, 0, 1/2)": [57, 64, 66, 73, 73, 76, 76, 83, 103, 104, 108, 110, 121, 137, 151, 158, 186, 193, 211, 237, 246, 253, 282, 285, 295, 318, 326, 340, 361, 367, 384, 392, 404, 407, 413, 414, 425, 425, 481, 499, 528, 552, 576, 584, 600]}, "dispersion_cm-1": {"(ζ, 0, 0)": {"ζ = 0": [0, 0, 0, 68, 70, 77, 84, 97, 98, 103, 108, 115, 119, 135, 153, 173, 186, 217, 218, 239, 251, 256, 267, 273, 279, 285, 289, 342, 372, 374, 386, 392, 403, 404, 416, 420, 427, 436, 473, 510, 519, 573, 575, 578, 588], "ζ = 1/2": [31, 38, 57, 68, 71, 74, 86, 88, 96, 98, 109, 111, 116, 142, 162, 172, 184, 210, 218, 240, 240, 262, 270, 279, 279, 287, 297, 340, 363, 370, 384, 395, 403, 407, 414, 417, 423, 448, 465, 513, 529, 563, 577, 589, 592], "ζ = 1": [53, 65, 65, 66, 73, 73, 79, 91, 94, 97, 109, 117, 120, 124, 170, 170, 193, 196, 225, 226, 242, 265, 271, 276, 278, 302, 312, 337, 345, 366, 383, 395, 403, 410, 413, 415, 425, 455, 458, 514, 536, 552, 576, 589, 595]}, "(0, ζ, 0)": {"ζ = 0": [0, 0, 0, 68, 70, 73, 84, 97, 99, 102, 108, 115, 119, 130, 153, 169, 173, 205, 217, 240, 251, 256, 267, 275, 275, 289, 333, 355, 363, 372, 374, 394, 403, 404, 404, 420, 436, 440, 473, 512, 543, 553, 574, 575, 588], "ζ = 1/2": [47, 71, 83, 95, 97, 100, 104, 120, 123, 135, 135, 146, 172, 185, 187, 192, 199, 206, 215, 230, 233, 267, 281, 292, 294, 307, 323, 334, 361, 362, 370, 374, 380, 395, 404, 418, 448, 451, 459, 488, 520, 531, 535, 558, 573], "ζ = 1": [53, 65, 65, 66, 73, 73, 79, 91, 94, 97, 109, 117, 120, 124, 170, 170, 193, 196, 225, 226, 242, 265, 271, 276, 278, 302, 312, 337, 345, 366, 383, 395, 403, 410, 413, 415, 425, 455, 458, 514, 536, 552, 576, 589, 595]}, "(0, 0, ζ)": {"ζ = 0": [0, 0, 0, 68, 70, 77, 84, 97, 98, 103, 108, 115, 119, 136, 153, 169, 173, 211, 217, 239, 242, 251, 256, 275, 285, 289, 342, 346, 372, 374, 385, 386, 403, 404, 416, 420, 431, 436, 473, 475, 543, 562, 575, 588, 590], "ζ = 1/4*": [20, 26, 55, 56, 71, 79, 90, 95, 97, 99, 112, 113, 122, 135, 147, 154, 170, 208, 230, 238, 246, 251, 264, 278, 286, 297, 339, 341, 371, 373, 377, 385, 405, 412, 414, 420, 432, 436, 464, 482, 545, 562, 580, 586, 595], "ζ = 1/2": [37, 40, 48, 56, 83, 90, 96, 97, 101, 103, 109, 111, 115, 131, 134, 142, 170, 209, 237, 237, 246, 252, 274, 276, 296, 301, 335, 340, 356, 373, 381, 382, 408, 411, 416, 420, 433, 436, 457, 486, 546, 564, 582, 584, 599]}}, "density_of_states": {"bin_width_cm-1": 40, "percent_of_modes": [1, 7, 14, 9, 8, 6, 7, 7, 6, 8, 8, 6, 3, 6, 5]}, "mean_frequency_cm-1": 282, "mean_frequency_by_element_cm-1": {"Gd": 139, "O": 377}, "debye_temperature_of_the_mean_frequency_K": 540, "widest_gap_cm-1": 0, "zero_point_energy_meV_per_atom": 52.4, "vibrational_free_energy_meV_per_atom": {"50 K": 52, "100 K": 50, "200 K": 37, "298 K": 16, "600 K": -88, "1000 K": -283}, "vibrational_entropy_J_per_K_mol_atoms": {"50 K": 2.3, "100 K": 7.2, "200 K": 16.8, "298 K": 24.5, "600 K": 40.3, "1000 K": 52.7}, "isochoric_heat_capacity_J_per_K_mol_atoms": {"50 K": 4.5, "100 K": 10.2, "200 K": 17.5, "298 K": 20.8, "600 K": 23.8, "1000 K": 24.5}, "isochoric_specific_heat_at_298_K_J_per_g_K": 0.287, "mean_on_site_force_constant_N_per_m": {"Gd": 231, "O": 148}, "rms_displacement_along_one_axis_at_298_K_Å": {"Gd": 0.071, "O": 0.089}, "rms_displacement_along_one_axis_at_0_K_Å": {"Gd": 0.031, "O": 0.058}, "rms_displacement_by_axis_at_298_K_Å": {"Gd": {"a": 0.077, "b": 0.065, "c": 0.073}, "O": {"a": 0.098, "b": 0.082, "c": 0.088}}}, "measured": ["The measured heat capacity is 21.02 J/(K·mol of atoms), at 298.15 K, from low-temperature heat-capacity measurements (assessed by Konings et al., Journal of Physical and Chemical Reference Data, 2014).", "The measured standard entropy is 31.42 J/(K·mol of atoms), at 298 K (quoted by Pan and Zhu, arXiv:2405.03515, 2024).", "A measured heat capacity is at constant pressure, and so tends to lie above one at constant volume. It also includes any share of the spins and of the conduction electrons.", "A measured entropy includes any share of the spins and of the conduction electrons, and what expansion adds, which a value at a fixed volume leaves out.", "Measured: Debye temperature 362 K (polycrystal, from elastic constants, sonic resonance).", "Measured: heat capacity 25.5 cal/(mol K) (monoclinic, 298 K).", "Measured: heat capacity 106.7 J/(mol K), or 21.34 J/(K·mol of atoms) (monoclinic, 298 K).", "Measured: heat capacity 105.1 J/(mol K), or 21.02 J/(K·mol of atoms) (298.15 K, low-temperature calorimetry).", "Measured on Gd2O3 (Ia-3): highest zone-centre phonon 569 cm⁻¹ (powder, Raman).", "Measured: standard entropy 157.1 J/(mol K), or 31.42 J/(K·mol of atoms) (298.15 K, low-temperature calorimetry).", "Measured: standard entropy 150.6 J/(mol K) (monoclinic, 298 K).", "Measured: standard entropy 151.88 J/(mol K) (monoclinic, 298 K)."], "ground_state": {"method": "r²SCAN", "program": "dft", "energy_above_hull_meV_per_atom": 21, "magnetic_order": "antiferromagnetic"}, "notes_on_the_results": {"notes": ["The zone's boundary is listed only where a wave doubles the cell. The softest mode there has 91% of its kinetic energy on Gd, and moves the atoms mostly along b. Gd moves furthest.", "The spectrum has no gap wider than 6 cm⁻¹.", "The forces are those of its calculated antiferromagnetic order at 0 K.", "The remaining notes are on the crystal's structure and ground state.", "The crystal lies 21 meV per atom above another structure of this formula, a measured one (COD 4004084) in space group Ia-3."]}, "run_times": {"this_property": ["r²SCAN single point, 84 runs (spin-polarised): from 19 s (30 atoms, 32 k-points) to 73 s (60 atoms, 16 k-points) on 16 vCPUs (AMD EPYC), summing to 58 min.", "r²SCAN single point, 197 runs (spin-polarised): from 53 s (60 atoms, 16 k-points) to 5.0 min (120 atoms, 8 k-points) on 16 vCPUs, summing to 8.1 h.", "PBEsol single point (30 atoms, 24 k-points, spin-polarised): 25 s on 4 vCPUs (Intel Xeon).", "PBEsol single point (30 atoms, 108 k-points, spin-polarised): 29 s on 16 vCPUs (AMD EPYC).", "PBEsol relaxation (30 atoms, 24 k-points, spin-polarised, 6 steps): 12 s on 16 vCPUs (AMD EPYC).", "PBEsol single point with band energies, 3 runs (30 atoms, 108 k-points, spin-polarised): from 28 s (bands at 20 k-points) to 40 s (bands at 54 k-points) on 16 vCPUs (AMD EPYC), summing to 1.8 min.", "PBEsol DFPT permittivity and Born charges with their ground state (30 atoms, 24 k-points, 64-point k-mesh for the field's response in a reduced basis, spin-polarised): 6.4 min on 16 vCPUs (AMD EPYC).", "phonopy, phonon spectrum and thermal properties from given force constants (15 atoms): 7 s on 4 vCPUs (AMD EPYC).", "phonopy, phonon density of states from given force constants (15 atoms): 4 s on 4 vCPUs (AMD EPYC).", "phonopy, phonon dispersion from given force constants (15 atoms): 2 s on 4 vCPUs (AMD EPYC).", "Together these used 148 vCPU-hours."]}}